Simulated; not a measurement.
{"formula": "Ca4AuN2", "space_group": "Cmcm", "property": "electric field gradients and quadrupole couplings", "method": {"name": "r²SCAN", "program": "dft", "known_error": "These runs use's own PAW data, which differ from the ground state's."}, "notes": ["The gradients are for atoms at rest. Vzz is the tensor's principal value of largest size. A coupling is the size of eQVzz/h, for the isotope's tabulated quadrupole moment Q (Stone, IAEA, INDC(NDS)-0833, 2021). A site's number counts its element's sites in the structure's order.", "Spin–orbit coupling is left out, which can move the gradients at and beside Au. In our tests it moved some heavy elements' by next to nothing, and Bi's in Bi₂Se₃ by over half."], "caution": "Some of these results are doubtful; see the notes after them.", "structure": {"cell": {"a": 3.683, "b": 12.137, "c": 12.665}, "sites": [["Ca", "4a", 0, 0, 0], ["Ca", "4c", 0, 0.4249, 0.25], ["Ca", "8f", 0, 0.2583, 0.5971], ["Au", "4c", 0, 0.1188, 0.25], ["N", "8f", 0, 0.3642, 0.066]], "relaxed_in": "r²SCAN", "starting_structure": "a calculated one from the Alexandria database"}, "values": {"sites": {"Ca1": {"Vzz_1e21_V_per_m2": 7.71, "asymmetry": 0.03, "isotope": "43Ca", "quadrupole_coupling_size_MHz": 7.61, "highest_NQR_line_MHz": 1.63}, "Ca2": {"Vzz_1e21_V_per_m2": -8.43, "asymmetry": 0.52, "isotope": "43Ca", "quadrupole_coupling_size_MHz": 8.31, "highest_NQR_line_MHz": 1.73}, "Ca3": {"Vzz_1e21_V_per_m2": 2.11, "asymmetry": 0.55, "isotope": "43Ca", "quadrupole_coupling_size_MHz": 2.08, "highest_NQR_line_MHz": 0.432}, "Au": {"Vzz_1e21_V_per_m2": 19.9, "asymmetry": 0.79, "Vzz_axis": "along c", "isotope": "197Au", "quadrupole_coupling_size_MHz": 263, "highest_NQR_line_MHz": 144}, "N": {"Vzz_1e21_V_per_m2": 1.06, "asymmetry": 0.04, "isotope": "14N", "quadrupole_coupling_size_MHz": 0.522, "highest_NQR_line_MHz": 0.397}}}, "ground_state": {"method": "r²SCAN", "program": "dft", "energy_above_hull_meV_per_atom": 83, "magnetic_order": "none"}, "notes_on_the_results": {"notes": ["By Löwdin's projections in the DFT code, Au's d orbitals hold 9.73 electrons, and dxy + dx²−y² − (dxz + dyz)/2 − dz² is −0.01, with z along the axis of Vzz. These counts move charge from anions to cations, so they compare only between sites with like neighbours, and to about 0.03 electron. A positive imbalance makes Vzz more positive, but uneven p orbitals, which aren't counted, often outweigh it.", "The gradient at Au is less sure than the known error says. Those of linear gold(I) were 11 to 38% too small, and those of square-planar gold(III) up to 1.9 mm/s off, most of all where the measured one is near zero.", "At Ca1, Ca2, Ca3 and N, a coarser mesh of k-points may change the gradient by up to a quarter, or by 0.04 × 10²¹ V/m² where it is small."]}, "run_times": {"this_property": ["r²SCAN single point with electric field gradients (14 atoms, 648 k-points): 2.9 min on 4 vCPUs (Intel Xeon).", "r²SCAN single point with electric field gradients on a coarser k-mesh as a check (14 atoms, 324 k-points): 61 s on 4 vCPUs (Intel Xeon).", "r²SCAN single point (14 atoms, 324 k-points): 18 s on 16 vCPUs (AMD EPYC).", "Together these used 20 vCPU-minutes."]}}